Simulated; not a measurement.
{"formula": "PrAsSe", "space_group": "P4/nmm", "property": "Seebeck coefficient against doping and temperature", "of": {"carriers": "electrons"}, "method": {"name": "Boltzmann equation at a constant relaxation time, on r²SCAN's bands with spin–orbit coupling", "program": "VASP 6.6.1 and BoltzTraP2 26.3.1", "known_error": "In our tests on six undoped semimetals at 300 K, it had the wrong sign in four, and missed the measured coefficients by 9 to 177 μV/K. In later tests with our DFT code on ScAs and WSi₂, whose bands overlap by over 1 eV, it had the right signs, and missed their small coefficients by up to 7 μV/K. Our only test on a doped crystal whose bands overlap by over 0.1 eV in r²SCAN was Cu₃SbSe₄, which is really a semiconductor, and there it missed measured coefficients by up to 340 μV/K."}, "notes": ["The bands are VASP's, with its own PAW files, since our DFT code can't give spin–orbit coupling with the PAW files that we made to hold 4f in the core. So their gap without the coupling can differ from the ground state's.", "BoltzTraP2 interpolated the bands from 670 k-points that symmetry leaves distinct, and misses further points near the edges by about 16 meV.", "Each mass is that of one parabolic band with as many electrons and the same conductivity or Seebeck coefficient. Those are of the electrons alone, and count the undoped crystal's own among them.", "While one sign of carrier conducts, the coefficient depends on how the relaxation time changes with energy, and not on its length. The second set of values has scattering in proportion to the density of states, which in doped crystals missed measurements by more, nearly always falling short, and sometimes had the wrong sign. Among undoped semimetals it had the measured sign in CoSi, NbP, NbAs, TaAs and ScAs, but on r²SCAN's bands not in Fe₂VAl.", "Doping only moves the Fermi level in the static crystal's bands, which is crude at 10²¹ per cm³. Phonon drag and polarons are left out, and whether the crystal can be so doped or so heated isn't calculated.", "The remaining notes are on the crystal's structure and ground state.", "A real form can lie above another if it is made at high pressure or temperature. DFT can also misrank two forms, as r²SCAN puts rutile above anatase, and hcp Co above bcc.", "Pr is calculated as trivalent, with its 4f electrons held in the core, so their moment and levels are left out. Its PAW file is pslibrary's, regenerated with an added f projector that was set by agreement with VASP."], "caution": "Some of these results are doubtful; see the notes after them.", "structure": {"origin_choice": 2, "cell": {"a": 4.028, "c": 9.133}, "sites": [["Pr", "2c", 0.25, 0.25, 0.2781], ["As", "2a", 0.75, 0.25, 0], ["Se", "2c", 0.25, 0.25, 0.6247]], "relaxed_in": "r²SCAN", "starting_structure": "a calculated one from the Materials Project"}, "values": {"seebeck_coefficient_microvolt_per_K": null}, "ground_state": {"method": "r²SCAN", "program": "our DFT code", "energy_above_hull_meV_per_atom": 37, "magnetic_order_without_4f_moments": "none"}, "notes_on_the_results": {"notes": ["The interpolation misses further points near the edges by about 16 meV, which is more than our check allows. So the figures are only a guide, and aren't counted as this crystal's values.", "The undoped crystal's own electrons and holes change the coefficient by 10 μV/K or more up to 10²⁰ per cm³ at 300 K, up to 10²⁰ at 600 K and up to 10²¹ at 900 K, and the second set's often at heavier doping and lower temperature too. Those values, of which some even have their sign reversed, hang on the overlap, and on giving electrons and holes the same relaxation time. r²SCAN can close a real gap.", "The bands have an overlap of 0.30 eV, against an overlap of 0.25 eV without spin–orbit coupling. A narrow gap or an overlap can change much with the method, and these results with it. The 4f electrons of Pr are held in the core. That leaves out their moments, which would scatter the carriers, and their levels, which may lie in the gap and trap them.", "Within 0.3 eV of their bottom, the conduction bands have minima at a point near k = (0.46, 0, 0.06) (8 valleys), at a point near k = (0.34, 0.09, 0) (8 valleys, 0.14 eV higher), at a point near k = (0.37, 0.07, 0.06) (8 valleys, 0.16 eV higher) and at a point near k = (0.21, 0.2, 0.04) (4 valleys, 0.30 eV higher). Here k is in the reciprocal axes of the conventional cell. Valleys with a barrier of under 15 meV between them count as one.", "If the real crystal has a gap, even HSE06 may leave it too narrow or closed, since the structure was relaxed without one, which can move the bonds that set it.", "The undoped values hang on the overlap, and the coefficient above all on the assumption that electrons and holes have the same relaxation time. At 300 K the two sets disagree even in its sign, so the bands alone don't settle it.", "The values without an axis are for grains of all orientations side by side. It can conduct under 5% as well along c as it does at best, so the coefficient there is of little use, and a few carriers of the other sign can set it.", "The highest power factor is sought among the dopings of 10¹⁷ to 10²¹ per cm³ that give the coefficient the carriers' own sign, and leave the Fermi level within 0.5 eV of the overlap. At 300, 600 and 900 K its coefficient is under 100 μV/K in size, so the carriers' own conduction of heat would leave a poor thermoelectric.", "The remaining notes are on the crystal's structure and ground state.", "The crystal lies 37 meV per atom above another structure of this formula, one built by analogy with a form of CeAsSe, in space group Pnma."]}, "run_times": {"this_property": ["VASP, r²SCAN single point, 2 runs (6 atoms): 38 s (32 k-points, light settings) and 82 s (128 k-points) on 4 vCPUs (AMD EPYC).", "VASP, r²SCAN single point with band energies (6 atoms, 128 k-points, bands at 411 k-points): 12 min on 4 vCPUs (AMD EPYC).", "VASP, r²SCAN+SOC single point with band energies, 4 runs (6 atoms, 128 k-points): from 5.5 min (bands at 40 k-points) to 19 min (bands at 265 k-points) on 16 vCPUs (AMD EPYC), summing to 53 min.", "BoltzTraP2, band interpolation and Boltzmann transport (6 atoms, 6 bands, 670 irreducible k-points): 29 s on 4 vCPUs (AMD EPYC).", "BoltzTraP2, band interpolation and search for valleys (6 atoms, 6 bands, 670 irreducible k-points): 27 s on 4 vCPUs (AMD EPYC).", "Together these used 15 vCPU-hours."]}}